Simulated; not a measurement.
{"material": "amorphous SiO₂/largely crystalline HfO₂ with an oxide layer of 75% Ge and 25% Dy", "family": "dipole layers between amorphous silica and largely crystalline hafnia", "design": {"dopant": "Dy", "codopant": "Ge", "share": 75}, "added_cations_1e14_per_cm2": {"Dy": 1.81, "Ge": 5.44}, "method": "Learned potentials made this structure. NEP89 quenched the two films, and PET-MAD relaxed them, and then, with every mass set to 25 u, melted the middle of the stack at 5000 K, held it at 3200 K for 4.5 ps, cooled it to 1400 K in 9 ps and then to 100 K, and relaxed it. r²SCAN in our DFT code at 500 eV (PAW, Γ point, dipole correction) then relaxed it for up to 12 steps, towards 0.12 eV/Å. Atoms tagged 0 stayed where the potentials put them, and those tagged 2 moved as one body. The undoped stacks' and crystalline oxides' values were calculated beforehand in our DFT code, with the same PAW files. A threshold shift is the vacuum step of a blank, which is the same stack with a layer of HfO₂, less this stack's. The learned potential is poor for open 4f shells, so it melted Y in place of Dy, and only the DFT relaxation tells the two apart. There Dy is trivalent, with its 4f electrons held in the core, so their levels are left out of the gap.", "check_against_measurements": "This method missed its check: for six elements, differences between mean shifts were 0.32 V off, where 0.25 was allowed and predicting no change gives 0.44. That supports a large change's direction, and not its size. The other quantities are unchecked. Measured with Dy alone, in other stacks: about −0.25 V from a 1 nm cap, of which an unknown share reached the interface (Van Elshocht et al., Journal of Vacuum Science and Technology B 27, 209, 2009). No measured shift was compared for Ge.", "limits": "There is no silicon channel, gate metal or fixed charge, and the layer was put at the interface by hand. The potentials have no explicit long-range electrostatics. PET-MAD's energies favour large dipoles more than r²SCAN's do, so it probably exaggerates differences between layers. The slab's free faces can set its gap. The melt's height is fixed by an assumed volume for each oxide, which the added thickness mostly repeats.", "note": "This is one small glass. Its step scatters from glass to glass by 0.6 to 1.2 V, depending on the layer, so only the mean of many is a prediction. A state's shares are as our DFT code divides it among the atoms, and another division would give other shares.", "caution": "Some of these results are doubtful; see the notes after them.", "zero_of_the_shifts": "The blank only adds HfO₂ to HfO₂, which should shift nothing, yet its vacuum step lies 0.26 ± 0.05 V from that of the stack with no layer, for an unknown cause. So the zero of these shifts is unsure by about that much, and those from the blank were mostly more negative than the measured ones. This layer's mean shift is negative from the blank and positive from the stack with no layer, so the calculation doesn't show which way it moves a threshold.", "threshold_shift_of_all_cells_V": {"mean": -0.14, "standard_error": 0.072, "cells": 127, "mean_from_the_stack_with_no_layer": 0.128}, "r2SCAN": {"vacuum_step_hafnia_less_silica_eV": -1.625, "slab_gap_eV": 3.365, "highest_filled_state_shares": {"O": 0.95, "Si": 0.0, "Hf": 0.05, "Ge": 0.0, "Dy": 0.0}, "lowest_empty_state_shares": {"O": 0.54, "Si": 0.01, "Hf": 0.33, "Ge": 0.1, "Dy": 0.01}, "threshold_shift_V": 0.534, "largest_force_left_eV_per_angstrom": 0.092, "dopants": {"Dy": {"effective_coordination_number": 5.6, "oxygen_bond_angstrom": 2.29, "share_of_its_oxygens_on_Si": 0.45, "share_of_its_oxygens_on_Hf": 0.64}, "Ge": {"effective_coordination_number": 4.1, "oxygen_bond_angstrom": 1.764, "share_of_its_oxygens_on_Si": 0.45, "share_of_its_oxygens_on_Hf": 0.45}}, "Si_O_Si_bridges": 40, "oxygens_on_one_Si": 15, "O_O_bonds": 0}, "structure_from_the_learned_potentials": {"cell_angstrom": [10.5, 10.5, 29.0], "elements": "O O O Si O O Si Si O O O O O O Si O O Si Si O O O Si O O Si Si Si Si O O O Si Si O O O O O O O O O Si O Si O O O O O O Si Si Si O Si O Si O Si O O Si O Si Si O O O O O O O Hf Hf O O O Hf O O O Hf O Hf Hf O O O O Hf O Hf O O Hf O Hf O Hf O O Hf O Hf O O O O O O Hf O O O O Hf Hf Hf O O O O O Hf O Hf O O O Hf Hf Hf O O Hf O Hf O O O O O O O O O O O Ge Ge O Ge Dy Ge Dy O O O O O O O Ge Ge O", "tags": "01010100010011000111100111110000001010000111001100110011100000001111001121211112211112222111111121111222212212222111221122211112121121122122112111111111111111111111111", "positions_angstrom": [[1.491, 1.993, 8.678], [2.832, 4.612, 10.16], [9.067, 2.102, 5.172], [5.032, 10.4, 13.214], [9.126, 8.83, 7.33], [4.277, 9.614, 14.525], [10.117, 4.784, 8.054], [3.852, 3.66, 6.341], [1.049, 8.034, 7.396], [5.174, 8.583, 9.981], [8.272, 7.332, 5.329], [5.706, 0.946, 7.899], [7.303, 2.132, 9.616], [0.322, 10.031, 9.068], [5.2, 6.271, 6.956], [8.322, 10.027, 5.134], [3.523, 3.583, 7.901], [1.134, 0.804, 9.525], [6.628, 3.307, 10.526], [8.543, 3.51, 14.619], [7.614, 8.004, 10.985], [2.605, 4.09, 5.429], [10.39, 8.672, 8.332], [1.636, 0.667, 11.04], [9.25, 6.167, 11.623], [9.687, 3.02, 13.593], [6.49, 9.12, 10.734], [9.251, 4.698, 10.97], [1.323, 4.971, 5.803], [8.034, 4.657, 5.526], [4.728, 7.453, 5.95], [4.507, 6.543, 8.403], [7.152, 0.854, 8.65], [3.943, 8.838, 6.246], [2.811, 7.538, 10.067], [4.949, 4.838, 6.251], [5.376, 3.95, 9.72], [9.481, 3.463, 7.35], [6.614, 1.457, 5.453], [8.233, 0.871, 7.431], [0.058, 4.29, 5.064], [7.214, 10.12, 9.686], [6.316, 2.911, 12.05], [4.021, 7.935, 9.064], [1.112, 4.947, 7.431], [1.286, 8.006, 5.784], [9.742, 3.664, 12.121], [3.708, 2.1, 10.21], [4.82, 10.1, 5.819], [6.773, 6.34, 7.217], [10.184, 4.66, 9.651], [9.874, 7.702, 9.519], [9.26, 3.594, 5.733], [5.319, 1.043, 6.309], [3.831, 3.547, 9.462], [4.098, 6.076, 12.257], [2.967, 1.519, 11.51], [9.29, 6.03, 7.414], [9.034, 8.709, 5.705], [0.013, 8.662, 5.056], [8.076, 6.075, 6.333], [2.578, 8.879, 5.395], [1.52, 6.485, 5.306], [8.101, 0.973, 5.808], [5.697, 0.981, 14.209], [3.907, 5.651, 13.784], [9.174, 7.638, 10.972], [1.317, 6.102, 11.91], [3.565, 8.89, 7.825], [4.25, 2.17, 5.913], [3.896, 0.442, 12.24], [6.069, 9.625, 12.242], [6.93, 5.424, 23.238], [5.285, 9.833, 17.301], [4.218, 5.661, 23.338], [4.706, 0.95, 16.164], [0.607, 1.985, 18.361], [2.556, 1.16, 19.886], [5.412, 7.328, 18.998], [4.334, 1.758, 23.377], [8.242, 0.31, 23.38], [0.261, 10.175, 19.632], [1.878, 3.83, 16.982], [4.028, 10.465, 19.301], [9.912, 9.387, 14.507], [6.999, 7.352, 22.551], [1.436, 3.617, 21.769], [5.296, 7.374, 23.771], [0.016, 3.541, 23.357], [4.454, 4.201, 17.857], [2.645, 4.692, 14.251], [1.838, 7.398, 18.676], [2.646, 9.152, 18.568], [10.114, 7.934, 15.768], [8.228, 1.462, 20.988], [5.115, 4.942, 14.601], [9.592, 9.132, 23.173], [2.868, 6.753, 20.291], [4.417, 5.696, 19.489], [3.584, 6.887, 14.877], [9.402, 1.273, 19.393], [8.058, 8.11, 23.944], [8.345, 6.234, 21.407], [9.208, 5.161, 22.931], [5.725, 2.008, 21.944], [1.161, 10.424, 17.669], [2.748, 2.168, 22.296], [4.928, 5.448, 21.523], [1.777, 0.912, 14.247], [2.364, 5.074, 22.775], [3.013, 0.05, 23.537], [8.517, 9.065, 21.462], [6.42, 3.93, 21.789], [8.076, 7.372, 18.734], [3.43, 9.707, 21.18], [0.242, 1.91, 21.134], [10.291, 6.821, 23.417], [4.207, 8.988, 23.007], [6.561, 8.924, 18.513], [3.407, 4.861, 16.273], [4.665, 3.708, 23.852], [5.526, 0.069, 23.497], [8.053, 3.348, 22.836], [8.418, 2.602, 18.208], [8.372, 10.046, 18.722], [9.468, 8.5, 19.708], [6.201, 4.166, 19.838], [9.419, 1.853, 22.714], [6.005, 10.333, 19.811], [0.24, 0.404, 23.325], [1.749, 8.868, 15.949], [6.449, 3.229, 18.054], [6.862, 0.168, 21.872], [2.76, 2.704, 18.542], [0.131, 8.428, 17.748], [2.911, 7.402, 23.233], [1.721, 0.272, 21.804], [6.163, 2.299, 16.289], [1.328, 6.879, 22.026], [5.832, 8.822, 21.604], [0.422, 7.254, 20.091], [0.162, 5.125, 21.424], [0.87, 8.848, 22.14], [2.656, 3.992, 20.015], [2.615, 2.765, 12.476], [0.314, 6.746, 14.382], [9.604, 1.399, 13.424], [3.073, 6.276, 17.638], [7.061, 4.969, 17.253], [2.867, 0.823, 17.188], [2.255, 2.718, 14.185], [2.884, 8.527, 14.676], [8.2, 7.485, 16.142], [0.746, 7.462, 12.85], [10.16, 3.346, 16.728], [8.256, 6.206, 17.363], [6.388, 3.148, 14.162], [7.743, 4.476, 10.508], [9.874, 5.556, 17.171], [3.649, 2.626, 15.304], [2.145, 8.514, 13.102], [0.545, 3.274, 14.535], [10.116, 8.487, 11.99], [10.408, 0.851, 16.265], [0.095, 0.474, 14.537], [2.796, 6.076, 11.029], [4.737, 1.805, 18.434]]}, "structure_after_r2SCAN": {"cell_angstrom": [10.5, 10.5, 29.0], "elements": "O O O Si O O Si Si O O O O O O Si O O Si Si O O O Si O O Si Si Si Si O O O Si Si O O O O O O O O O Si O Si O O O O O O Si Si Si O Si O Si O Si O O Si O Si Si O O O O O O O Hf Hf O O O Hf O O O Hf O Hf Hf O O O O Hf O Hf O O Hf O Hf O Hf O O Hf O Hf O O O O O O Hf O O O O Hf Hf Hf O O O O O Hf O Hf O O O Hf Hf Hf O O Hf O Hf O O O O O O O O O O O Ge Ge O Ge Dy Ge Dy O O O O O O O Ge Ge O", "tags": "01010100010011000111100111110000001010000111001100110011100000001111001121211112211112222111111121111222212212222111221122211112121121122122112111111111111111111111111", "positions_angstrom": [[1.491, 1.993, 8.678], [2.861, 4.604, 10.158], [9.067, 2.102, 5.172], [5.159, 10.469, 13.182], [9.126, 8.83, 7.33], [4.416, 9.676, 14.476], [10.117, 4.784, 8.054], [3.852, 3.66, 6.341], [1.049, 8.034, 7.396], [5.202, 8.58, 9.978], [8.272, 7.332, 5.329], [5.706, 0.946, 7.899], [7.305, 2.127, 9.615], [0.352, 10.028, 9.06], [5.2, 6.271, 6.956], [8.322, 10.027, 5.134], [3.523, 3.583, 7.901], [1.177, 0.789, 9.519], [6.66, 3.328, 10.503], [8.708, 3.592, 14.607], [7.656, 7.999, 10.976], [2.605, 4.09, 5.429], [10.39, 8.672, 8.332], [1.74, 0.646, 11.012], [9.283, 6.169, 11.636], [9.84, 3.084, 13.58], [6.535, 9.112, 10.708], [9.301, 4.714, 10.963], [1.323, 4.971, 5.803], [8.034, 4.657, 5.526], [4.728, 7.453, 5.95], [4.507, 6.543, 8.403], [7.152, 0.854, 8.65], [3.943, 8.838, 6.246], [2.817, 7.558, 10.046], [4.949, 4.838, 6.251], [5.418, 3.99, 9.692], [9.481, 3.463, 7.35], [6.614, 1.457, 5.453], [8.233, 0.871, 7.431], [0.058, 4.29, 5.064], [7.252, 10.104, 9.654], [6.34, 2.942, 12.022], [4.04, 7.944, 9.059], [1.112, 4.947, 7.431], [1.286, 8.006, 5.784], [9.828, 3.682, 12.092], [3.784, 2.1, 10.162], [4.82, 10.1, 5.819], [6.773, 6.34, 7.217], [10.228, 4.688, 9.646], [9.903, 7.7, 9.524], [9.26, 3.594, 5.733], [5.319, 1.043, 6.309], [3.876, 3.562, 9.447], [4.193, 6.129, 12.153], [3.051, 1.535, 11.473], [9.29, 6.03, 7.414], [9.034, 8.709, 5.705], [0.013, 8.662, 5.056], [8.076, 6.075, 6.333], [2.578, 8.879, 5.395], [1.52, 6.485, 5.306], [8.101, 0.973, 5.808], [5.848, 1.056, 14.153], [4.068, 5.714, 13.687], [9.217, 7.639, 10.983], [1.376, 6.129, 11.895], [3.565, 8.89, 7.825], [4.25, 2.17, 5.913], [4.01, 0.499, 12.219], [6.164, 9.666, 12.205], [7.169, 5.595, 23.167], [5.483, 9.967, 17.255], [4.457, 5.832, 23.267], [4.89, 1.062, 16.105], [0.822, 2.148, 18.294], [2.764, 1.31, 19.811], [5.615, 7.462, 18.915], [4.573, 1.929, 23.306], [8.481, 0.48, 23.309], [0.47, 10.336, 19.577], [2.066, 3.966, 16.895], [4.243, 10.613, 19.239], [10.122, 9.452, 14.495], [7.238, 7.522, 22.481], [1.675, 3.788, 21.698], [5.535, 7.545, 23.7], [0.255, 3.712, 23.286], [4.67, 4.348, 17.759], [2.815, 4.754, 14.169], [2.068, 7.547, 18.621], [2.86, 9.3, 18.518], [10.287, 8.007, 15.767], [8.459, 1.629, 20.918], [5.297, 5.028, 14.483], [9.831, 9.303, 23.102], [3.102, 6.906, 20.223], [4.63, 5.826, 19.418], [3.751, 6.95, 14.787], [9.618, 1.424, 19.321], [8.297, 8.28, 23.874], [8.584, 6.405, 21.336], [9.447, 5.332, 22.861], [5.964, 2.179, 21.874], [1.367, 10.564, 17.625], [2.987, 2.339, 22.225], [5.167, 5.619, 21.452], [1.95, 1.001, 14.246], [2.603, 5.245, 22.704], [3.252, 0.221, 23.466], [8.756, 9.236, 21.392], [6.659, 4.101, 21.719], [8.276, 7.5, 18.693], [3.66, 9.868, 21.112], [0.476, 2.088, 21.065], [10.53, 6.992, 23.347], [4.446, 9.159, 22.936], [6.778, 9.074, 18.447], [3.597, 4.996, 16.199], [4.904, 3.88, 23.781], [5.765, 0.24, 23.427], [8.292, 3.519, 22.765], [8.625, 2.75, 18.138], [8.59, 10.186, 18.66], [9.685, 8.633, 19.642], [6.398, 4.285, 19.763], [9.658, 2.024, 22.643], [6.225, 10.499, 19.733], [0.479, 0.574, 23.254], [1.945, 8.909, 15.922], [6.652, 3.348, 17.978], [7.101, 0.339, 21.801], [2.955, 2.852, 18.463], [0.331, 8.56, 17.716], [3.15, 7.572, 23.162], [1.96, 0.443, 21.733], [6.364, 2.397, 16.223], [1.567, 7.05, 21.955], [6.072, 8.993, 21.533], [0.655, 7.424, 20.04], [0.397, 5.29, 21.348], [1.109, 9.019, 22.07], [2.88, 4.148, 19.93], [2.694, 2.797, 12.412], [0.439, 6.799, 14.372], [9.758, 1.464, 13.431], [3.245, 6.393, 17.566], [7.238, 5.094, 17.171], [3.065, 0.952, 17.13], [2.423, 2.811, 14.139], [3.03, 8.584, 14.608], [8.342, 7.648, 16.11], [0.844, 7.507, 12.832], [10.35, 3.499, 16.679], [8.408, 6.348, 17.308], [6.557, 3.233, 14.121], [7.8, 4.472, 10.491], [10.036, 5.721, 17.085], [3.839, 2.722, 15.234], [2.252, 8.555, 13.052], [0.709, 3.359, 14.491], [10.168, 8.491, 11.988], [10.582, 0.944, 16.245], [0.274, 0.549, 14.525], [2.837, 6.087, 10.99], [4.926, 1.959, 18.358]]}, "notes_on_the_results": {"known_limit": "Where our DFT code holds a lanthanide's 4f shell in the core, it uses pslibrary's PAW files with an added f projector. That projector was set by agreement with VASP, so a repeat in VASP isn't wholly independent. "}, "run_times": ["melt and quench of 2 cells with the learned potential PET-MAD, 64 runs (167 atoms): 2,056 to 4,812 s each on 4 vCPUs (AMD EPYC, Intel Xeon).", "r²SCAN relaxation in our DFT code, 127 runs (167 atoms): 103 to 2,742 s each on 16 vCPUs (AMD EPYC, Intel Xeon).", "HSE06 single point in our DFT code, 4 runs (167 atoms): 572 to 2,752 s each on 16 vCPUs (AMD EPYC, Intel Xeon)."]}